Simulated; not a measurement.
{"formula": "RbBe2AsH2", "space_group": "Cmcm", "property": "effective masses", "method": {"name": "r²SCAN without spin–orbit coupling or phonons, as the bare bands' conductivity masses, averaged over each edge's carriers at 300 K", "program": "The DFT code and BoltzTraP2 26.3.1", "known_error": "In our tests against HSE06 with spin–orbit coupling, r²SCAN's mean masses were 8% off for the electrons of 12 semiconductors and 13% off for the holes of nine, which were mostly too light."}, "notes": ["A carrier's mass is the harmonic mean over directions.", "The distance to the next band is the least at one k-point, among the states within 0.1 eV of the edge.", "Coordinates of k are in the reciprocal axes of the conventional cell.", "The remaining notes are on the crystal's structure and ground state.", "The gap in r²SCAN is typically 20 to 30% too narrow, by our tests."], "values": {"electron_mass_mₑ": 0.59, "electron_masses_by_direction_mₑ": {"along a": 0.37, "along c": 0.79, "along b": 0.92}, "electron_density_of_states_mass_mₑ": 0.67, "effective_density_of_conduction_states_at_300_K_per_cm3": 1.4e+19, "conduction_bottom_at": "zone-boundary point k = (0, 1, 0)", "distance_to_the_next_conduction_band_eV": 0.86, "hole_mass_mₑ": 1.1, "hole_masses_by_direction_mₑ": {"along a": 0.55, "along c": 1.7, "along b": 2.8}, "hole_density_of_states_mass_mₑ": 1.3, "effective_density_of_valence_states_at_300_K_per_cm3": 3.8e+19, "valence_top_at": "Γ", "distance_to_the_next_valence_band_eV": 0.06}, "structure": {"cell": {"a": 7.211, "b": 12.897, "c": 4.403}, "sites": [["Rb", "4c", 0, 0.1717, 0.25], ["Be", "8e", 0.3371, 0, 0], ["As", "4c", 0, 0.6233, 0.25], ["H", "8g", 0.2136, 0.9581, 0.25]], "relaxed_in": "r²SCAN", "starting_structure": "a calculated one from the Alexandria database"}, "ground_state": {"method": "r²SCAN", "program": "dft", "energy_above_hull_meV_per_atom": 0, "magnetic_order": "none"}, "run_times": {"this_property": ["r²SCAN single point with band energies, 2 runs (12 atoms, 48 k-points): 11 s (bands at 16 k-points) and 14 s (bands at 54 k-points) on 4 vCPUs (Intel Xeon).", "r²SCAN single point with band energies, 4 runs (12 atoms, 48 k-points): from 4 s (bands at 150 k-points) to 6 s (bands at 320 k-points) on 16 vCPUs, summing to 20 s.", "BoltzTraP2, band interpolation and Boltzmann transport (12 atoms, 3 bands, 444 irreducible k-points): 13 s on 4 vCPUs (AMD EPYC).", "Together these used 7.9 vCPU-minutes."]}}